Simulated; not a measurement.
{"series": "Core levels after adsorption of HfCl4 on Si(100)", "what_changes": "how the surface is ended", "about": "These values are gathered from the members' own records, and the series may have further members that aren't given here. A pair of members is compared in the methods that have both. The methods disagree on it if two put it in opposite orders, each by more than any stated margin, and it's otherwise too close to tell if one is within that margin. Signs are counted likewise. A percentage is null where the mean size is within the margin. Agreement between methods doesn't show that they're right.", "quantities": [{"quantity": "Hf 4f7/2 binding energy from the clean face's vacuum level, in eV", "methods_and_checks": ["Plane-wave PAW DFT in VASP 6.6.1, as the difference of total energies with and without a core hole, corrected on a surface for the hole's periodic images. Each functional takes the same structure, which r²SCAN+rVV10 in our DFT code relaxed, mostly from a learned potential's proposal. Each element's binding energies are tied to one measured line, so the functionals' agreement on their size shows little, and it's their changes between members that test them. The runs have a frozen core, and on our test molecules r²SCAN's 2p shifts of Al, Si, P and S were on average 6 to 7% larger than all-electron PySCF's, by up to 0.6 eV, and some metals' were off by as large a share or more. A small shift whose initial- and final-state parts nearly cancel can be off by a larger one. A member with unlike atoms of an element gives the sort that its note names. Unless the quantity names an element, that atom can be of another element from one member to the next, as the one that binds comes first. Outside metals each face has its own zero, its vacuum level, so a change of binding energy between faces includes that of their potentials, and spectra wouldn't show it as it stands. Members can differ in their site and coverage, and their own records have the known errors."], "members": [{"member": "bare Si(100), with buckled dimers (p(2×2))", "note": "4f7/2 of Hf in HfCl4, bonded to 4 Cl, and to 2 Si of the surface; its own record has a doubt; its sort is unchecked against measurements. Its energy was slow to settle, probably as electrons drifted into a level that the hole pulls down, so every functional's value may include some or all of that transfer.", "r²SCAN": 22.21, "HSE06": 22.24, "PBEsol": 21.79}, {"member": "Si(100)-(2×1), with one F on each dimer atom", "note": "4f7/2 of Hf in HfCl4, bonded to 4 Cl, and to F of the surface; its own record has a doubt; its sort is unchecked against measurements. Its energy was slow to settle, probably as electrons drifted into a level that the hole pulls down, so every functional's value may include some or all of that transfer.", "HSE06": 23.38, "PBEsol": 22.91}, {"member": "Si(100)-(2×1), with one H on each dimer atom", "note": "4f7/2 of Hf in HfCl4, bonded to 4 Cl and H; its own record has a doubt; its sort is unchecked against measurements. Its energy was slow to settle, probably as electrons drifted into a level that the hole pulls down, so every functional's value may include some or all of that transfer.", "r²SCAN": 22.47, "HSE06": 22.47, "PBEsol": 22.04}, {"member": "Si(100)-(2×1), with one NH₂ and one H on each dimer, and every NH₂ on the same side of the row", "note": "4f7/2 of Hf in HfCl4, bonded to 4 Cl, and to 2 N of the surface; its own record has a doubt; its sort is unchecked against measurements. Its energy was slow to settle, probably as electrons drifted into a level that the hole pulls down, so every functional's value may include some or all of that transfer.", "r²SCAN": 21.21, "HSE06": 21.21, "PBEsol": 20.78}, {"member": "Si(100)-(2×1), with one OH and one H on each dimer, and every OH on the same side of the row", "note": "4f7/2 of Hf in HfCl4, bonded to 4 Cl, and to 2 O of the surface; its own record has a doubt; its sort is unchecked against measurements. Its energy was slow to settle, probably as electrons drifted into a level that the hole pulls down, so every functional's value may include some or all of that transfer.", "r²SCAN": 21.74, "HSE06": 21.76, "PBEsol": 21.32}]}, {"quantity": "shift from free HfCl4's Hf bonded to 4 Cl, in eV", "methods_and_checks": ["Plane-wave PAW DFT in VASP 6.6.1, as the difference of total energies with and without a core hole, corrected on a surface for the hole's periodic images. Each functional takes the same structure, which r²SCAN+rVV10 in our DFT code relaxed, mostly from a learned potential's proposal. Each element's binding energies are tied to one measured line, so the functionals' agreement on their size shows little, and it's their changes between members that test them. The runs have a frozen core, and on our test molecules r²SCAN's 2p shifts of Al, Si, P and S were on average 6 to 7% larger than all-electron PySCF's, by up to 0.6 eV, and some metals' were off by as large a share or more. A small shift whose initial- and final-state parts nearly cancel can be off by a larger one. A member with unlike atoms of an element gives the sort that its note names. Unless the quantity names an element, that atom can be of another element from one member to the next, as the one that binds comes first. Outside metals each face has its own zero, its vacuum level, so a change of binding energy between faces includes that of their potentials, and spectra wouldn't show it as it stands. Members can differ in their site and coverage, and their own records have the known errors."], "members": [{"member": "bare Si(100), with buckled dimers (p(2×2))", "note": "4f7/2 of Hf in HfCl4, bonded to 4 Cl, and to 2 Si of the surface; counted from free HfCl4's Hf bonded to 4 Cl; its own record has a doubt; its sort is unchecked against measurements. Its energy was slow to settle, probably as electrons drifted into a level that the hole pulls down, so every functional's value may include some or all of that transfer.", "r²SCAN": -2.06, "HSE06": -2.02, "PBEsol": -2.1}, {"member": "Si(100)-(2×1), with one F on each dimer atom", "note": "4f7/2 of Hf in HfCl4, bonded to 4 Cl, and to F of the surface; counted from free HfCl4's Hf bonded to 4 Cl; its own record has a doubt; its sort is unchecked against measurements. Its energy was slow to settle, probably as electrons drifted into a level that the hole pulls down, so every functional's value may include some or all of that transfer.", "HSE06": -0.89, "PBEsol": -0.98}, {"member": "Si(100)-(2×1), with one H on each dimer atom", "note": "4f7/2 of Hf in HfCl4, bonded to 4 Cl and H; counted from free HfCl4's Hf bonded to 4 Cl; its own record has a doubt; its sort is unchecked against measurements. Its energy was slow to settle, probably as electrons drifted into a level that the hole pulls down, so every functional's value may include some or all of that transfer.", "r²SCAN": -1.8, "HSE06": -1.79, "PBEsol": -1.85}, {"member": "Si(100)-(2×1), with one NH₂ and one H on each dimer, and every NH₂ on the same side of the row", "note": "4f7/2 of Hf in HfCl4, bonded to 4 Cl, and to 2 N of the surface; counted from free HfCl4's Hf bonded to 4 Cl; its own record has a doubt; its sort is unchecked against measurements. Its energy was slow to settle, probably as electrons drifted into a level that the hole pulls down, so every functional's value may include some or all of that transfer.", "r²SCAN": -3.05, "HSE06": -3.06, "PBEsol": -3.11}, {"member": "Si(100)-(2×1), with one OH and one H on each dimer, and every OH on the same side of the row", "note": "4f7/2 of Hf in HfCl4, bonded to 4 Cl, and to 2 O of the surface; counted from free HfCl4's Hf bonded to 4 Cl; its own record has a doubt; its sort is unchecked against measurements. Its energy was slow to settle, probably as electrons drifted into a level that the hole pulls down, so every functional's value may include some or all of that transfer.", "r²SCAN": -2.53, "HSE06": -2.51, "PBEsol": -2.57}]}, {"quantity": "Cl 2p3/2 binding energy from the clean face's vacuum level, in eV", "methods_and_checks": ["Plane-wave PAW DFT in VASP 6.6.1, as the difference of total energies with and without a core hole, corrected on a surface for the hole's periodic images. Each functional takes the same structure, which r²SCAN+rVV10 in our DFT code relaxed, mostly from a learned potential's proposal. Each element's binding energies are tied to one measured line, so the functionals' agreement on their size shows little, and it's their changes between members that test them. The runs have a frozen core, and on our test molecules r²SCAN's 2p shifts of Al, Si, P and S were on average 6 to 7% larger than all-electron PySCF's, by up to 0.6 eV, and some metals' were off by as large a share or more. A small shift whose initial- and final-state parts nearly cancel can be off by a larger one. A member with unlike atoms of an element gives the sort that its note names. Unless the quantity names an element, that atom can be of another element from one member to the next, as the one that binds comes first. Outside metals each face has its own zero, its vacuum level, so a change of binding energy between faces includes that of their potentials, and spectra wouldn't show it as it stands. Members can differ in their site and coverage, and their own records have the known errors."], "members": [{"member": "bare Si(100), with buckled dimers (p(2×2))", "note": "2p3/2 of Cl in HfCl4, bonded to Hf, and to Si of the surface; its sort is unchecked against measurements", "r²SCAN": 204.91, "HSE06": 204.89, "PBEsol": 204.81}, {"member": "Si(100)-(2×1), with one F on each dimer atom", "note": "2p3/2 of Cl in HfCl4, bonded to Hf; its sort is unchecked against measurements", "r²SCAN": 205.0, "HSE06": 205.03, "PBEsol": 204.99}, {"member": "Si(100)-(2×1), with one H on each dimer atom", "note": "2p3/2 of Cl in HfCl4, bonded to Hf; its sort is unchecked against measurements", "r²SCAN": 204.37, "HSE06": 204.39, "PBEsol": 204.34}, {"member": "Si(100)-(2×1), with one NH₂ and one H on each dimer, and every NH₂ on the same side of the row", "note": "2p3/2 of Cl in HfCl4, bonded to Hf; its sort is unchecked against measurements", "r²SCAN": 202.71, "HSE06": 202.71, "PBEsol": 202.73}, {"member": "Si(100)-(2×1), with one OH and one H on each dimer, and every OH on the same side of the row", "note": "2p3/2 of Cl in HfCl4, bonded to Hf; its sort is unchecked against measurements", "r²SCAN": 202.96, "HSE06": 202.97, "PBEsol": 202.98}], "agreement": {"margin": 0.1, "all methods": {"on_each_member's_sign": {"agree": 5, "disagree": 0}, "on_each_pair's_order": {"agree": 9, "disagree": 0, "too_close_to_tell": 1}}, "HSE06 against r²SCAN": {"on_each_member's_sign": {"agree": 5, "disagree": 0}, "on_each_pair's_order": {"agree": 9, "disagree": 0, "too_close_to_tell": 1}, "mean_difference": 0.008, "mean_absolute_difference_as_percent_of_the_mean_size": 0.0, "mean_absolute_difference_in_changes_between_members_as_percent_of_their_mean_size": 1.8}, "PBEsol against r²SCAN": {"on_each_member's_sign": {"agree": 5, "disagree": 0}, "on_each_pair's_order": {"agree": 9, "disagree": 0, "too_close_to_tell": 1}, "mean_difference": -0.02, "mean_absolute_difference_as_percent_of_the_mean_size": 0.0, "mean_absolute_difference_in_changes_between_members_as_percent_of_their_mean_size": 4.4}}}, {"quantity": "shift from free HfCl4's Cl bonded to Hf, in eV", "methods_and_checks": ["Plane-wave PAW DFT in VASP 6.6.1, as the difference of total energies with and without a core hole, corrected on a surface for the hole's periodic images. Each functional takes the same structure, which r²SCAN+rVV10 in our DFT code relaxed, mostly from a learned potential's proposal. Each element's binding energies are tied to one measured line, so the functionals' agreement on their size shows little, and it's their changes between members that test them. The runs have a frozen core, and on our test molecules r²SCAN's 2p shifts of Al, Si, P and S were on average 6 to 7% larger than all-electron PySCF's, by up to 0.6 eV, and some metals' were off by as large a share or more. A small shift whose initial- and final-state parts nearly cancel can be off by a larger one. A member with unlike atoms of an element gives the sort that its note names. Unless the quantity names an element, that atom can be of another element from one member to the next, as the one that binds comes first. Outside metals each face has its own zero, its vacuum level, so a change of binding energy between faces includes that of their potentials, and spectra wouldn't show it as it stands. Members can differ in their site and coverage, and their own records have the known errors."], "members": [{"member": "bare Si(100), with buckled dimers (p(2×2))", "note": "2p3/2 of Cl in HfCl4, bonded to Hf, and to Si of the surface; counted from free HfCl4's Cl bonded to Hf; its sort is unchecked against measurements", "r²SCAN": -1.21, "HSE06": -1.26, "PBEsol": -1.33}, {"member": "Si(100)-(2×1), with one F on each dimer atom", "note": "2p3/2 of Cl in HfCl4, bonded to Hf; counted from free HfCl4's Cl bonded to Hf; its sort is unchecked against measurements", "r²SCAN": -1.13, "HSE06": -1.12, "PBEsol": -1.15}, {"member": "Si(100)-(2×1), with one H on each dimer atom", "note": "2p3/2 of Cl in HfCl4, bonded to Hf; counted from free HfCl4's Cl bonded to Hf; its sort is unchecked against measurements", "r²SCAN": -1.76, "HSE06": -1.76, "PBEsol": -1.79}, {"member": "Si(100)-(2×1), with one NH₂ and one H on each dimer, and every NH₂ on the same side of the row", "note": "2p3/2 of Cl in HfCl4, bonded to Hf; counted from free HfCl4's Cl bonded to Hf; its sort is unchecked against measurements", "r²SCAN": -3.42, "HSE06": -3.44, "PBEsol": -3.41}, {"member": "Si(100)-(2×1), with one OH and one H on each dimer, and every OH on the same side of the row", "note": "2p3/2 of Cl in HfCl4, bonded to Hf; counted from free HfCl4's Cl bonded to Hf; its sort is unchecked against measurements", "r²SCAN": -3.17, "HSE06": -3.18, "PBEsol": -3.16}], "agreement": {"margin": 0.1, "all methods": {"on_each_member's_sign": {"agree": 5, "disagree": 0}, "on_each_pair's_order": {"agree": 9, "disagree": 0, "too_close_to_tell": 1}}, "HSE06 against r²SCAN": {"on_each_member's_sign": {"agree": 5, "disagree": 0}, "on_each_pair's_order": {"agree": 9, "disagree": 0, "too_close_to_tell": 1}, "mean_difference": -0.014, "mean_absolute_difference_as_percent_of_the_mean_size": 0.8, "mean_absolute_difference_in_changes_between_members_as_percent_of_their_mean_size": 2.1}, "PBEsol against r²SCAN": {"on_each_member's_sign": {"agree": 5, "disagree": 0}, "on_each_pair's_order": {"agree": 9, "disagree": 0, "too_close_to_tell": 1}, "mean_difference": -0.03, "mean_absolute_difference_as_percent_of_the_mean_size": 1.8, "mean_absolute_difference_in_changes_between_members_as_percent_of_their_mean_size": 4.6}}}]}